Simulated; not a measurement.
{"formula": "Cs3KF4", "space_group": "Cmmm", "property": "refractive index and optical absorption", "method": {"name": "r²SCAN by independent particles, moved to HSE06's gap, without excitons, local fields, phonons or spin–orbit coupling", "program": "dft", "known_error": "In our tests on 54 crystals with direct gaps over 1.2 eV, it missed the refractive index measured below the gap by 3% on average, while Abbe numbers were about a quarter too high, and absorption near the edge was often only half the measured."}, "notes": ["The onsets rest on HSE06's gap, which is too narrow in such halides, and leave out excitons, which lower a real edge and so take back part of that error. In our tests on five, that gap lay from 1.5 eV under the measured edge of absorption to 0.3 above it.", "Coordinates of k are in the reciprocal axes of the conventional cell.", "The remaining notes are on the crystal's structure and ground state.", "The gap of a halide in r²SCAN is typically 25 to 35% too narrow, by our tests."], "caution": "Some of these results are doubtful; see the notes after them.", "values": {"refractive_index_at_long_wavelengths": 1.5, "electronic_permittivity": 2.25, "refractive_index_at_589_nm": 1.51, "birefringence_at_long_wavelengths": 0.001, "birefringence_at_589_nm": 0.001, "abbe_number": 78, "onset_of_direct_absorption_at_1_per_μm_eV": 7.68, "onset_above_band_gap_eV": 0.51, "onset_of_direct_absorption_at_10_per_μm_eV": 8.39, "direct_absorption_at_589_nm_per_μm": 0, "efficiency_of_an_ideal_solar_cell_0.5_μm_thick_by_direct_absorption_percent": 0.0}, "structure": {"cell": {"a": 8.298, "b": 11.701, "c": 4.138}, "sites": [["Cs", "2a", 0, 0, 0], ["Cs", "4f", 0.25, 0.25, 0.5], ["K", "2b", 0.5, 0, 0], ["F", "4h", 0.2685, 0, 0.5], ["F", "4i", 0, 0.2627, 0]], "relaxed_in": "r²SCAN", "starting_structure": "a calculated one from the Alexandria database"}, "ground_state": {"method": "r²SCAN", "program": "dft", "energy_above_hull_meV_per_atom": 25, "magnetic_order": "none"}, "notes_on_the_results": {"notes": ["Every transition is moved up by 1.18 eV, which makes the least direct gap 7.27 eV, as in HSE06. The band gap in HSE06 is 7.17 eV, and without phonons nothing is absorbed between the two.", "The transition across r²SCAN's least direct gap, at the zone-boundary point k = (0, 1, 0.5), is forbidden or nearly so: its Kane energy 2|p|²/m is under 0.01 eV. The first transition at that point whose mean Kane energy is 1 eV or more lies 2.46 eV higher.", "Direct absorption that is under 1 per μm, but can still matter in a thick piece, begins at the least direct gap of 7.27 eV.", "Some polarisation reaches 1 per μm at 7.60 eV, and at 7.70 eV all of them do, a spread of 0.10 eV. By axis, it is first reached at 7.68 eV along a, 7.60 eV along b and 7.70 eV along c.", "Up to 14 eV, the mean ε₂, smoothed by 0.1 eV, has peaks of 1.6 at 10.4 eV and 1.6 at 11.8 eV.", "Spin–orbit coupling, which is left out, narrows the band gap by 0.07 eV, and may move the onsets by as much."]}, "run_times": {"this_property": ["HSE06 single point with band energies (8 atoms, 45 k-points, bands at 5 k-points): 12 s on 16 vCPUs (Intel Xeon).", "r²SCAN single point with independent-particle optics (8 atoms, 105 k-points, 72 bands, k·p interpolation between the k-points): 46 s on 4 vCPUs (Intel Xeon).", "r²SCAN single point with independent-particle optics (8 atoms, 105 k-points, 1 k-point for the optics, 24 empty bands): 15 s on 4 vCPUs (Intel Xeon).", "Together these used 7.3 vCPU-minutes."]}}